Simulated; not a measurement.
{"material": "amorphous Al₇₈Si₁₇Sr₅ oxide", "nominal_atomic_percent": {"Al": 30.47, "O": 60.94, "Si": 6.64, "Sr": 1.95}, "how_its_cells_were_made": "The learned potential PET-MAD-S 1.6 cooled 6 melts of about 98 atoms (starting temperature 3100 to 3600 K) at 67 to 80 K/ps, with its pressure corrected to DFT's, to 45% of their starting temperature, and then to 300 K in a few ps. VASP, in r²SCAN+rVV10 without spin, then relaxed each glass's atoms and volume at 0 K. Springs kept the hot anions from pairing. So fast a quench leaves more disorder than a real glass has, and the composition may really crystallise or unmix.", "cell": "Number 6 of 6. One cell's values scatter about the glass's.", "atoms_in_the_cell": {"Al": 30, "O": 59, "Si": 6, "Sr": 2}, "structure": {"method": "A learned potential's quench, last relaxed in r²SCAN+rVV10 by our DFT code.", "cubic_cell_side_angstrom": 10.336, "positions_angstrom": {"Al": [[7.51, 4.92, 7.81], [9.28, 2.66, 8.79], [9.31, 7.4, 1.15], [7.09, 5.65, 0.51], [3.77, 7.56, 4.7], [3.04, 9.96, 5.8], [8.41, 0.11, 8.13], [5.52, 1.56, 1.13], [7.34, 9.24, 1.66], [4.26, 2.79, 4.03], [6.76, 7.83, 9.25], [7.55, 1.93, 6.27], [3.37, 3.63, 1.01], [0.78, 1.56, 7.05], [0.16, 4.59, 6.73], [5.74, 3.42, 8.88], [4.47, 5.73, 9.11], [5.26, 4.82, 5.95], [9.3, 7.88, 8.49], [1.37, 6.73, 9.46], [2.59, 6.55, 6.91], [8.27, 1.75, 0.88], [5.7, 9.51, 7.01], [0.7, 8.71, 6.51], [7.05, 3.55, 3.28], [1.87, 6.14, 2.08], [6.4, 7.89, 4.27], [3.8, 1.3, 8.25], [4.96, 5.44, 2.77], [2.54, 3.37, 6.03]], "O": [[8.02, 9.04, 9.15], [6.91, 0.37, 0.93], [0.79, 5.08, 9.64], [2.64, 8.21, 6.12], [9.11, 9.15, 1.78], [5.42, 5.04, 7.79], [4.43, 2.7, 2.04], [4.25, 0.2, 6.91], [0.56, 1.77, 8.84], [3.37, 5.11, 2.09], [3.09, 6.67, 8.61], [9.19, 1.56, 7.13], [7.06, 0.28, 6.91], [3.71, 9.43, 4.19], [2.1, 2.5, 0.56], [7.59, 2.45, 4.64], [1.89, 4.95, 6.71], [9.72, 5.58, 5.56], [2.24, 7.09, 0.65], [6.33, 9.32, 3.2], [7.08, 4.38, 9.58], [2.56, 2.17, 7.36], [7.11, 5.29, 5.94], [8.41, 4.63, 3.58], [5.43, 4.24, 4.03], [3.98, 6.13, 5.76], [7.91, 7.13, 4.23], [9.67, 9.29, 7.45], [2.76, 0.4, 9.34], [9.23, 4.22, 7.89], [10.21, 7.66, 9.98], [0.18, 7.12, 2.45], [1.0, 9.63, 2.99], [4.23, 4.19, 9.89], [5.02, 7.04, 3.5], [5.54, 8.38, 5.68], [8.93, 5.65, 0.79], [4.34, 3.33, 5.95], [5.1, 1.82, 9.45], [8.32, 1.35, 9.46], [0.81, 0.11, 0.54], [4.5, 0.09, 1.76], [9.51, 1.28, 2.16], [5.07, 1.23, 4.15], [0.15, 8.19, 4.97], [6.86, 3.05, 7.48], [5.45, 8.74, 8.54], [9.47, 3.18, 0.26], [7.91, 6.68, 8.34], [1.4, 0.07, 6.23], [6.39, 5.08, 1.95], [0.82, 7.25, 7.68], [2.52, 2.94, 4.26], [7.45, 7.62, 0.92], [2.28, 7.22, 3.59], [7.0, 2.59, 1.76], [5.64, 6.63, 10.05], [0.8, 4.68, 1.87], [0.62, 3.0, 6.04]], "Si": [[8.31, 5.67, 4.81], [10.19, 4.61, 0.54], [1.58, 1.27, 10.04], [4.87, 10.23, 3.31], [10.31, 10.26, 1.9], [0.85, 8.09, 3.58]], "Sr": [[3.79, 8.77, 0.05], [0.08, 3.08, 3.65]]}}, "density": {"method": "The volume that VASP's r²SCAN+rVV10 gave after the learned potential's quench.", "known_error": "It was 4% from the measured density (root mean square) in 45 oxide glasses and dense films.", "g_per_cm3": 3.15}, "thermal_conductivity": {"method": "Calculated by the harmonic theory of Allen and Feldman, in r²SCAN+rVV10 without spin, by our plane-wave PAW DFT code. That relaxed the cell's atoms again at its volume, to 0.003 eV/Å, and found its force constants by perturbation theory, at 500 eV and Γ. They were interpolated to 4×4×4 wavevectors, with the long-ranged forces of the Born charges. A mode's diffusivity sums its couplings to the others by the heat flux, and we gave that sum's delta function a Gaussian's standard deviation of 1.6 meV, which is four spacings of the lower half of the modes. The modes have Bose–Einstein statistics, and the structure is frozen at every temperature. Anharmonicity, the long free paths of sound waves, any electrons' heat and a film's interfaces are left out.", "known_error": "It usually reads low, and it failed its check on films. For about 55 bulk oxide glasses at room temperature, it gave a median 0.8 of the measured value, and 0.65 to 1.1 for eight in ten. About a quarter of those were measured as diffusivities, which we multiplied by our own heat capacities. For 19 oxide and nitride films the median was 0.8 too, but that range was 0.5 to 1.6, and it predicted the changes between one laboratory's films no better than assuming none. In–Zn and In–Ga–Zn oxides read 0.45 to 0.75, and no oxide of Hf or Zr could be checked. Other temperatures are nearly unchecked, and the cold values can be much lower still, as Si₃N₄'s was at 100 K.", "at_300_k_w_per_m_k": 1.27, "along_x_y_and_z_at_300_k_w_per_m_k": [1.35, 1.34, 1.13], "by_temperature_w_per_m_k": {"100 K": 0.492, "150 K": 0.775, "200 K": 0.993, "250 K": 1.15, "300 K": 1.27, "400 K": 1.42, "500 K": 1.51, "600 K": 1.56}}, "dielectric_response": {"method": "Perturbation theory in r²SCAN+rVV10 by our DFT code, on a shifted 2×2×2 mesh, with the ions' part from the harmonic modes at Γ. One soft mode can dominate that part in a cell.", "known_error": "These weren't themselves checked against measurements. In 356 oxide cells both constants were a median 2% above those of a method in VASP, whose static constant erred by about 25% against measured oxides. That one was 1.6 to 1.8 times too high for five of nine films with much La or Zr, and only 0.4 to 0.6 of the four highest measured constants, those of Nb₂O₅, SrTa₂O₆, LaLuO₃ and a bismuth borate.", "electronic_dielectric_constant": 2.73, "static_dielectric_constant": 7.44, "mean_born_charges_e": {"Al": 2.75, "O": -1.8, "Si": 3.15, "Sr": 2.49}}, "run_times": ["r²SCAN+rVV10 relaxation, perturbation theory with a field and Allen–Feldman sums in our DFT code (97 atoms): 244 s on 16 vCPUs (AMD EPYC)."]}